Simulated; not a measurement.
{"formula": "Ba4AgAuO6", "space_group": "Cmcm", "property": "surface energy and band edges", "of": {"face": "(1 0 0)", "termination": "O, with O at 0.08 Å and 2 Ba at 0.18 Å beneath it as cut"}, "method": {"name": "r²SCAN on a slab, with HSE06 for the band edges that are marked so", "program": "dft", "known_error": "In our tests on ten faces, ionisation energies were on average 0.4 eV off in HSE06 and 0.8 in r²SCAN, and up to 1.1 and 1.7 too low (MgO), and seven faces' affinities 0.3 and 0.4 eV off on average, and up to 0.9 and 1.2; the surface energy is untested."}, "notes": ["The band edges are the crystal's own, and leave out the face's states in the gap.", "The cut breaks 12.1 Ba–O (2.58 to 2.65 Å) bonds per nm², for the two new faces together.", "The slab is bare and stoichiometric. A learned potential (PET-OMat) chose its cut and starting positions, from which r²SCAN relaxed it, with its middle held. A reconstruction may have been missed.", "The values leave out spin–orbit coupling.", "The remaining notes are on the crystal's structure and ground state.", "r²SCAN puts Cu's and Ag's filled d levels too high, so such a compound's gap is typically 0.8 to 1.5 eV too narrow, and can close."], "caution": "Some of these results are doubtful; see the notes after them.", "values": {"surface_energy_J_per_m2": 0.58, "ionisation_energy_eV": 2.91, "electron_affinity_eV": 0.69, "ionisation_energy_hse06_eV": 3.4, "electron_affinity_hse06_eV": 0.34, "gap_at_face_eV": 2.11, "empty_surface_states_below_conduction_bottom_eV": 0.11, "tensile_surface_stress_averaged_over_directions_N_per_m": 1.8, "outer_atoms_move_out_from_slab_middle_A": {"O": -0.06}}, "structure": {"cell": {"a": 13.258, "b": 5.807, "c": 11.431}, "sites": [["Ag", "4c", 0, 0.4052, 0.25], ["Ba", "8e", 0.3536, 0, 0], ["Ba", "8g", 0.1457, 0.9338, 0.25], ["Au", "4a", 0, 0, 0], ["O", "8e", 0.1538, 0, 0], ["O", "8f", 0, 0.27, 0.6089], ["O", "8g", 0.1598, 0.4022, 0.25]], "relaxed_in": "r²SCAN", "starting_structure": "a measured one from the Crystallography Open Database", "slab": {"atoms": 72, "thickness_A": 19.9, "surface_cell": {"a": 5.81, "b": 11.43, "gamma": 90.0}}}, "ground_state": {"method": "r²SCAN", "program": "dft", "energy_above_hull_meV_per_atom": 0, "magnetic_order": "none"}, "notes_on_the_results": {"notes": ["The lowest of the face's empty states lies only 0.80 eV under the vacuum level, and so may reach well outside the face."]}, "run_times": {"this_property": ["The learned potential PET-OMat, first guess at the structure, which DFT may not use (24 atoms): 7 s on 4 vCPUs (Intel Xeon).", "The learned potential PET-OMat, screening and relaxations of candidate slabs, 5 runs: from 84 s (at most 128 atoms, 1 face) to 8.7 min (at most 128 atoms, 15 faces) on 16 vCPUs (AMD EPYC), summing to 21 min.", "r²SCAN relaxation in a fixed cell, 2 runs (48 atoms, 6 k-points, cell with vacuum, 5 steps): 1.8 to 2.8 min each on 4 vCPUs (Intel Xeon).", "r²SCAN relaxation in a fixed cell, 2 runs (72 atoms, 6 k-points, cell with vacuum): 60 s (6 steps) and 61 s (5 steps) on 16 vCPUs (Intel Xeon).", "r²SCAN single point, 8 runs: from 28 s (24 atoms, 32 k-points) to 3.7 min (24 atoms, 600 k-points) on 4 vCPUs, summing to 11 min.", "r²SCAN single point, 8 runs: from 29 s (48 atoms, 4 k-points, cell with vacuum) to 9.7 min (72 atoms, 40 k-points, cell with vacuum) on 16 vCPUs (Intel Xeon), summing to 21 min.", "r²SCAN single point with band energies, 2 runs (72 atoms, cell with vacuum): 71 s (8 k-points, bands at 18 k-points) and 92 s (6 k-points, bands at 14 k-points) on 16 vCPUs (Intel Xeon).", "r²SCAN single point with band energies, 2 runs (24 atoms, 24 k-points, bands at 1 k-point): 32 to 33 s each on 4 vCPUs (Intel Xeon).", "HSE06 single point with band energies (24 atoms, 24 k-points, bands at 5 k-points): 44 s on 16 vCPUs (AMD EPYC).", "HSE06 single point, 2 runs (48 atoms, cell with vacuum): 72 s (4 k-points) and 1.8 min (6 k-points) on 16 vCPUs.", "Together these used 14 vCPU-hours.", "These runs were for 4 cuts of its faces together."]}}